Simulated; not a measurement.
{"formula": "Ti2WRu", "space_group": "P4/mmm", "property": "Bader charges", "method": {"name": "r²SCAN, with Bader's analysis of the density", "program": "our DFT code", "known_error": "In our tests on over 100 crystals, our DFT code's and VASP's mean charges of an element differed by 0.01 e in the median, and by about 0.3 e at most, in perchlorates, where our DFT code's match a calculation with all the electrons."}, "notes": ["A Bader charge is not an oxidation state: in a salt it's usually smaller, and in an alloy it also counts how the atoms share the space.", "Our own script averages the atoms' charges, and gives any maximum of the density on a bond between two like atoms of a non-metal or metalloid to those atoms.", "Electrons between the atoms, as in an electride, count as an atom's unless the density has a maximum there.", "The values leave out spin–orbit coupling."], "structure": {"cell": {"a": 3.088, "c": 6.343}, "sites": [["Ti", "2g", 0, 0, 0.2589], ["W", "1c", 0.5, 0.5, 0], ["Ru", "1d", 0.5, 0.5, 0.5]], "relaxed_in": "r²SCAN", "starting_structure": "a calculated one from the Alexandria database"}, "values": {"mean_charges_e": {"Ti": 1.29, "W": -1.14, "Ru": -1.44}, "mean_basin_volumes_Å3": {"Ti": 9.5, "W": 21.4, "Ru": 20.1}}, "ground_state": {"method": "r²SCAN", "program": "our DFT code", "energy_above_hull_meV_per_atom": 81, "magnetic_order": "none"}, "run_times": {"this_property": ["Our DFT code, r²SCAN single point with Bader charges (4 atoms, 3,388 k-points): 18 s on 4 vCPUs (AMD EPYC)."]}}